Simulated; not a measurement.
{"formula": "RbTl2GaF6", "space_group": "P2_1/c", "property": "orbital make-up of the electronic states", "method": {"name": "r²SCAN, with Löwdin's projections of the states", "program": "our DFT code", "known_error": "In our tests on 61 crystals, our DFT code and VASP agreed within 0.05 eV on a centre and 1 point on a share nine times in ten, but another choice of orbitals often changes a share by 10 to 60% of itself, and typically moves a centre by 0.1 eV, or by 0.3 for an early metal's d and 0.7 for a metal's p."}, "notes": ["Our DFT code projects the states on free atoms' orbitals, made orthogonal by Löwdin's method, and our own script averages over energy, so counts and shares are approximate.", "A shell's centre is the mean energy of the middle 80% of its filled states, over all its element's atoms, and its marks are the means around their 10% and 90% points. Its count includes its share of the bonds, so a formally empty shell has one too.", "What a shell has below the lowest energy that is counted, as in the 2s bands of N, O and F, is left out, so its count can be short.", "Energies are from the valence-band top, and states are counted down to −12 eV, or −17 for Rb 4p, Tl 6s and Ga 4s. A shell may have gaps between its marks, so its centre is a mean and needn't be a level. Weight in a distant band can pull a mark far out, and the centre too.", "The shares of the highest filled and the lowest empty state are means over any states that are degenerate with them. Those within 0.3 eV can differ, since a flatter band nearby can outweigh that state.", "The rest of the states lies in shells that aren't named, such as most elements' outer s, or in no orbital, as between the atoms. Most metals' empty p shells aren't projected on, so their neighbours' counts and shares take in part of that weight.", "These states are calculated without spin–orbit coupling, which would split Rb 4p and Tl 6p.", "The remaining notes are on the crystal's structure and ground state.", "Without spin–orbit coupling, the gap in r²SCAN of a halide of Tl or Pb is typically about 10% too narrow.", "With spin–orbit coupling a gap in r²SCAN is usually too narrow, so it needn't be nearer the real one than the gap without."], "structure": {"cell": {"a": 5.902, "b": 6.819, "c": 10.7, "beta": 122.06}, "sites": [["Rb", "2a", 0, 0, 0], ["Tl", "4e", 0.2455, 0.0367, 0.7333], ["Ga", "2d", 0.5, 0, 0.5], ["F", "4e", 0.2573, 0.0656, 0.2985], ["F", "4e", 0.2273, 0.6509, 0.0004], ["F", "4e", 0.3831, 0.2202, 0.5593]], "relaxed_in": "r²SCAN", "starting_structure": "a calculated one from the Alexandria database"}, "values": {"filled_shells": {"Rb 4p": {"electrons_per_atom": 5.9, "centre_eV": -7.93, "lower_mark_eV": -8.1, "upper_mark_eV": -7.3}, "Tl 6s": {"electrons_per_atom": 1.8, "centre_eV": -1.74, "lower_mark_eV": -3.9, "upper_mark_eV": -0.1}, "Tl 6p": {"electrons_per_atom": 0.4, "centre_eV": -2.33, "lower_mark_eV": -5.2, "upper_mark_eV": -0.7}, "Ga 4s": {"electrons_per_atom": 0.4, "centre_eV": -5.35, "lower_mark_eV": -5.6, "upper_mark_eV": -5.2}, "Ga 4p": {"electrons_per_atom": 0.6, "centre_eV": -3.62, "lower_mark_eV": -4.0, "upper_mark_eV": -3.0}, "F 2p": {"electrons_per_atom": 5.6, "centre_eV": -2.21, "lower_mark_eV": -4.1, "upper_mark_eV": -1.1}}, "shares_within_0.3_eV_of_the_valence_band_top_percent": {"Tl 6s": 50, "F 2p": 46, "Tl 6p": 2, "the rest": 1}, "shares_within_0.3_eV_of_the_conduction_band_bottom_percent": {"Tl 6p": 75, "F 2p": 6, "Ga 4s": 2, "Tl 6s": 1, "the rest": 17}, "shares_of_the_highest_filled_state_percent": {"Tl 6s": 49, "F 2p": 47, "Tl 6p": 2, "Ga 4p": 1, "the rest": 1}, "shares_of_the_lowest_empty_state_percent": {"Tl 6p": 75, "F 2p": 5, "Ga 4s": 1, "the rest": 18}}, "ground_state": {"method": "r²SCAN", "program": "our DFT code", "energy_above_hull_meV_per_atom": 8, "magnetic_order": "none"}, "notes_on_the_results": {"notes": ["The highest energy at which Rb 4p holds most of the states is −7.82 eV, and the next band begins 2.20 eV above that."]}, "run_times": {"this_property": ["Our DFT code, r²SCAN single point with density of states (20 atoms, 60 k-points, 480-point k-mesh for the density of states): 58 s on 16 vCPUs (Intel Xeon)."]}}